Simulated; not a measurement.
{"formula": "CeCr2Si2C", "space_group": "P4/mmm", "property": "electric field gradients and quadrupole couplings", "method": {"name": "r²SCAN", "program": "dft", "known_error": "In our tests on 74 crystals, none a known magnet or with a U, 83 quadrupole couplings lay typically 10% from the measured ones, but small ones can be far off, and in four salts with nearly degenerate d orbitals Fe's Mössbauer splittings were mostly 1.6 to 3 times too large."}, "notes": ["The gradients are for atoms at rest. Vzz is the tensor's principal value of largest size. A coupling is the size of eQVzz/h, for the isotope's tabulated quadrupole moment Q (Stone, IAEA, INDC(NDS)-0833, 2021).", "Spin–orbit coupling is left out, which can move the gradients at and beside Ce. In our tests it moved some heavy elements' by next to nothing, and Bi's in Bi₂Se₃ by over half.", "The gradients are those of the magnetic state, whose order, uneven filling of the orbitals or slight distortion can give a site a gradient or an asymmetry that the structure's symmetry forbids. Where it makes a site's atoms differ, the largest is given. An NQR line leaves out the hyperfine field of that order, which would split it.", "The remaining notes are on the crystal's structure and ground state.", "r²SCAN leaves the 4f electron of trivalent Ce at the Fermi level, which can make an insulator a metal. A partly filled 4f shell has several states in r²SCAN, and a calculation can end in one that is up to 0.1 eV per atom above the lowest.", "r²SCAN can give a metal moments that are too large, or that the real one lacks, and can choose the wrong order."], "caution": "Some of these results are doubtful; see the notes after them.", "structure": {"cell": {"a": 3.979, "c": 5.407}, "sites": [["Ce", "1a", 0, 0, 0], ["Cr", "2e", 0, 0.5, 0.5], ["Si", "2h", 0.5, 0.5, 0.2199], ["C", "1b", 0, 0, 0.5]], "relaxed_in": "r²SCAN", "starting_structure": "a measured one from the Crystallography Open Database"}, "values": {"sites": {"Ce": {"Vzz_1e21_V_per_m2": null}, "Cr": {"Vzz_1e21_V_per_m2": -4.81, "asymmetry": 0.2, "Vzz_axis": "at right angles to c (towards a neighbouring C)", "isotope": "53Cr", "quadrupole_coupling_size_MHz": 17.5, "highest_NQR_line_MHz": 8.79}, "Si": {"Vzz_1e21_V_per_m2": 1.93, "asymmetry": 0.0}, "C": {"Vzz_1e21_V_per_m2": 2.1, "asymmetry": 0.0}}}, "ground_state": {"method": "r²SCAN", "program": "dft", "energy_above_hull_meV_per_atom": 0, "magnetic_order": "ferromagnetic"}, "notes_on_the_results": {"notes": ["In 10²¹ V/m², Vzz comes out as −6.82 (asymmetry 0.00) at Ce. That isn't given as a value, since the f shell may be partly filled, and this calculation can't be relied on for which of its orbitals are filled.", "By Löwdin's projections, Cr's d orbitals hold 5.15 electrons, and dxy + dx²−y² − (dxz + dyz)/2 − dz² is +0.23, with z along the axis of Vzz. These counts move charge from anions to cations, so they compare only between sites with like neighbours, and to about 0.03 electron. A positive imbalance makes Vzz more positive, but uneven p orbitals, which aren't counted, often outweigh it.", "At Si and C, a coarser mesh of k-points may change the gradient by up to a quarter, or by 0.04 × 10²¹ V/m² where it is small."]}, "run_times": {"this_property": ["r²SCAN single point with electric field gradients, 2 runs (6 atoms, spin-polarised): 58 s (2,048 k-points) and 1.8 min (4,500 k-points) on 16 vCPUs (AMD EPYC).", "r²SCAN single point (6 atoms, 1,200 k-points, spin-polarised): 84 s on 4 vCPUs (AMD EPYC).", "Together these used 50 vCPU-minutes."]}}